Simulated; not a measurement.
{"material": "A free film of monoclinic (P2₁/c) ZrO2 with (010) faces, 3 layers of cations thick, at its crystal's own lattice, bare", "series": ["A free film of ZrO2 with faces that come from the fluorite cube's {100}, 3 layers of cations thick, at its crystal's own lattice, bare. What changes is the phase and its face.", "A free film of monoclinic (P2₁/c) ZrO2 with (010) faces, at its crystal's own lattice, bare. What changes is the thickness.", "A free film of a compound in the phase monoclinic (P2₁/c) with (010) faces, 3 layers of cations thick, at its crystal's own lattice, bare. What changes is the compound."], "method": "Plane-wave PAW DFT in VASP 6.6.1, with static nuclei and a 600 eV cutoff, on a neutral periodic film of Zr6O12 with 14 Å of vacuum and a dipole correction. It was cut from the crystal's r²SCAN+rVV10 structure (indexed on a cell of 5.130, 5.234 and 5.291 Å at 90.0°, 99.1° and 90.0°), with a face of 5.130 × 5.291 Å at 80.9°. Energies are on a 2×2 k-mesh that is shifted off Γ. Levels are on a 2×2 one with Γ, which can miss a band's edge, and so are HSE06's energies, as differences from r²SCAN+rVV10's. One-shot HSE06 is HSE06's energy and levels on r²SCAN+rVV10's orbitals, without self-consistency. There is no vibrational energy, substrate or electrode. The learned potential PET-MAD, with an electrostatic term of ours, relaxed 208 arrangements of a face on 1 cut between the layers of cations, with the inside held, and then 47 whole films. It also relaxed 13 starts made from the forms that like films take at another thickness or strain, in a smaller cell or in a like compound. With steps from PET-MAD, r²SCAN+rVV10 relaxed 6 structures, and this is the lowest that keeps the phase. The others ended +0.03, -1.18, -1.39, -1.39 and -1.40 eV from it. One that only DFT keeps may have little or no barrier against leaving its phase. No larger cell was searched, and no other phase unless this film or a like one fell into it. Every atom was free, with no symmetry. The other functionals' values are single points on that structure and on its crystal's. By our own marks, a film keeps its phase if at most a twentieth of its middle layers' bonds break, as few are new, and as vectors they lie within 0.42 Å of the crystal's on average. A bond that moves by over 1.2 Å counts as broken.", "known_errors": ["r²SCAN+rVV10's bare surface energies, as means over Wulff shapes, against 17 measured on oxides, nearly all by calorimetry on powders: 28% off on average (our mark is 25%), and 7 are too large in size; the changes between them are 79% off (mark 50%), and 37 of 49 go the right way. This missed our marks. The measurements disagree too: monoclinic ZrO2 has 3.45 J/m² by its heat of solution (Radha et al., 2009), and 1.93 by that of adsorbing water (Drazin and Castro, 2015).", "r²SCAN+rVV10's shifts of the outer atoms, against 18 from diffraction on TiO2, Al2O3, MgO and ZnO: 64% off on average (our mark is 40%), and 12 are too large in size; 16 of 18 have the right sign. This missed our marks.", "The crystals' ionisation energies in HSE06, one-shot or self-consistent, against 9 from photoemission on oxides and GaN: 7% off on average (our mark is 10%), and 3 are too large in size; the changes between them are 71% off (mark 50%), and 24 of 27 go the right way. This missed our marks.", "A search with twice the effort, from another seed, found a lower form, by over 0.02 J/m², in 0 of 40 bare films that keep their phase. The largest gain was 0.00 J/m², or 0% of their mean surface energy.", "The records give the forms so found, but a film with no such start may have missed as much.", "In PBEsol, Quantum ESPRESSO's energies for each area differ from VASP's by 1.1% on average, in 82 of our bare films.", "On average over the 319 of our bare ZrO2 films that had both, one-shot HSE06 differs from self-consistent HSE06 by 0.2% in the energy for each area, +0.05 eV (+0.6%) in the ionisation energy and +0.12 eV (+2.4%) in the gap."], "doubts": ["Some of these results are doubtful; see the notes after them."], "thickness_at_the_crystal's_density_nm": 0.79, "r²SCAN+rVV10_phase": "Of the 28 bonds that its middle has as cut, it has broken 0, and it has made 0 new. As vectors they lie 0.28 Å from the crystal's. The coordination there is 6.8. So it keeps its phase. It is only metastable, as another film that was found lies 1.40 eV a cell (233 meV per cation) lower in r²SCAN+rVV10, at the same lattice. Of the 28 bonds that that one's middle has as cut, it has broken 6, and it has made 2 new. As vectors they lie 0.69 Å from the crystal's. The coordination there is 6.0. So it has left its phase, as it was cut. Of the compound's crystals that we calculated, each turned and strained to fit, the nearest to its middle is polar orthorhombic (Pca2₁), with the atoms a root-mean-square 0.31 Å off, and the next is tetragonal (P4₂/nmc), at 0.34 Å. That is no close fit.", "energies": {"about": "The film's energy over that of its crystal, for the area of its two faces, so it's their mean.", "surface_energy_J_per_m2": {"r²SCAN+rVV10": 2.279, "r²SCAN": 2.047, "PBEsol": 1.921, "LDA": 2.191, "one-shot HSE06": 1.927, "HSE06": 1.924, "spread_as_percent_of_the_main_value": 16}, "the_compound's_usual_phase": "monoclinic (P2₁/c)", "the_film's_energy_over_that_phase's_crystal_meV_per_cation": {"r²SCAN+rVV10": 1270.4, "r²SCAN": 1141.2, "PBEsol": 1071.0, "LDA": 1221.3, "one-shot HSE06": 1074.2, "HSE06": 1072.6}}, "r²SCAN+rVV10_stress": {"about": "The film's stress beyond its crystal's, as the mean of its two faces. It's positive where a face would shrink, and x is along the cell's first axis.", "surface_stress_N_per_m": {"xx": 0.91, "yy": 0.29, "xy": -0.76}}, "levels_eV": {"the_top's_vacuum_over_the_bottom's": {"r²SCAN+rVV10": 0.0, "r²SCAN": 0.0, "PBEsol": 0.0, "LDA": 0.0, "HSE06": 0.0}, "about_the_edges": "Against the vacuum beside each face. The film's own edges are its last filled and first empty levels, wherever in the film they lie. The crystal's edges are those of the bulk, placed by the mean potential at the middle layers' cations, so they leave out surface states and confinement.", "the_film's_own_edges": {"r²SCAN+rVV10": {"top": {"ionisation_energy": 7.7, "electron_affinity": 3.58}, "bottom": {"ionisation_energy": 7.7, "electron_affinity": 3.58}, "gap": 4.13}, "one-shot HSE06": {"top": {"ionisation_energy": 8.47, "electron_affinity": 3.11}, "bottom": {"ionisation_energy": 8.47, "electron_affinity": 3.11}, "gap": 5.36}, "HSE06": {"top": {"ionisation_energy": 8.47, "electron_affinity": 3.22}, "bottom": {"ionisation_energy": 8.47, "electron_affinity": 3.22}, "gap": 5.25}}, "the_crystal's_edges": {"r²SCAN+rVV10": {"top": {"ionisation_energy": 8.16, "electron_affinity": 4.01}, "bottom": {"ionisation_energy": 8.16, "electron_affinity": 4.01}, "gap": 4.14}, "one-shot HSE06": {"top": {"ionisation_energy": 8.89, "electron_affinity": 3.58}, "bottom": {"ionisation_energy": 8.89, "electron_affinity": 3.58}, "gap": 5.31}, "HSE06": {"top": {"ionisation_energy": 8.92, "electron_affinity": 3.7}, "bottom": {"ionisation_energy": 8.92, "electron_affinity": 3.7}, "gap": 5.22}}}, "r²SCAN+rVV10_structure": {"about": "Coordinations are Hoppe's effective ones, with their weighted bond lengths. An anion's charge is Bader's, with its hydrogens'. A face's anions are those down to 1.2 Å under its outer layer of cations.", "space_group_within_0.05_A": "P-1", "its_cut_leaves_two_like_faces": true, "the_crystal": {"coordination": 6.7, "bond_A": 2.143, "bader_charge_e": 2.67, "anions": ["4 O on 3 cations at 2.10 Å, -1.31 e", "4 O on 4 cations at 2.21 Å, -1.36 e"]}, "layers_of_cations_from_the_top": {"coordination": [5.0, 6.8, 5.0], "bond_A": [2.065, 2.165, 2.065], "bader_charge_e": [2.58, 2.66, 2.58]}, "spacings_between_them_A": [2.62, 2.62], "their_changes_from_the_crystal's_percent": [0.1, 0.1], "each_face's_anions_and_any_foreign_ones_inside": {"top": ["2 O on 2 cations at 1.97 Å, -1.21 e", "1 O on 3 cations at 2.16 Å, -1.37 e"], "bottom": ["2 O on 2 cations at 1.97 Å, -1.21 e", "1 O on 3 cations at 2.16 Å, -1.37 e"]}, "cell_A": [[5.13, 0.0, 0.0], [0.84, 5.224, 0.0], [0.0, 0.0, 21.3]], "fractional_positions": {"O": "0.6118 0.4219 0.6719; 0.4294 0.9731 0.6709; 0.0923 0.6428 0.5999; 0.5700 0.9956 0.5573; 0.5665 0.5027 0.5546; 0.0681 0.1599 0.5432; 0.9320 0.8401 0.4568; 0.4336 0.4973 0.4454; 0.4301 0.0045 0.4427; 0.9078 0.3572 0.4001; 0.5706 0.0269 0.3291; 0.3883 0.5781 0.3281", "Zr": "0.7030 0.7156 0.6294; 0.3537 0.2749 0.6166; 0.2578 0.7931 0.5144; 0.7423 0.2069 0.4856; 0.6463 0.7252 0.3834; 0.2970 0.2844 0.3706"}}, "notes_on_the_results": {"doubts": ["Any faces with which it leaves its phase are passed over, so its faces needn't be those that it has at other thicknesses.", "No barrier towards the lower film was calculated, so this one may only rest on a shoulder on the way there."]}, "run_times": ["a crystal's r²SCAN+rVV10 relaxation in VASP, with steps from PET-MAD, 10 runs (12 to 24 atoms): 274 to 1,537 s each on 16 vCPUs (AMD EPYC, Intel Xeon).", "a search of the faces with the learned potential PET-MAD, 2 runs (18 atoms): 96 to 237 s each on 16 vCPUs (Intel Xeon).", "a film's r²SCAN+rVV10 relaxation in VASP, with steps from PET-MAD, 7 runs (18 atoms): 207 to 2,145 s each on 8 vCPUs (AMD EPYC, Intel Xeon).", "relaxations with the learned potential PET-MAD, 2 runs (18 atoms): 28 to 42 s each on 8 vCPUs (AMD EPYC, Intel Xeon).", "a film's single points in VASP, in r²SCAN+rVV10, r²SCAN, PBEsol and the LDA, with Bader's charges by critic2 (18 atoms): 314 s on 8 vCPUs (AMD EPYC).", "a film's one-shot HSE06 single point in VASP, after one in r²SCAN+rVV10 (18 atoms): 196 s on 16 vCPUs (AMD EPYC).", "a film's HSE06 single point in VASP, after one in r²SCAN+rVV10 (18 atoms): 878 s on 16 vCPUs (AMD EPYC).", "a crystal's single points in VASP, in r²SCAN+rVV10, r²SCAN, PBEsol and the LDA, with Bader's charges by critic2 (12 atoms): 173 s on 8 vCPUs (AMD EPYC).", "a crystal's one-shot HSE06 single point in VASP, after one in r²SCAN+rVV10, 2 runs (12 atoms): 112 to 197 s each on 8 vCPUs (AMD EPYC).", "a crystal's HSE06 single point in VASP, after one in r²SCAN+rVV10 (12 atoms): 1,066 s on 16 vCPUs (AMD EPYC).", "a crystal's single points in VASP, in r²SCAN+rVV10, r²SCAN, PBEsol and the LDA, with Bader's charges by critic2 (12 atoms): 179 s on 16 vCPUs (AMD EPYC).", "a crystal's HSE06 single point in VASP, after one in r²SCAN+rVV10 (12 atoms): 1,148 s on 32 vCPUs (AMD EPYC).", "a crystal's r²SCAN+rVV10 relaxation in VASP, with steps from PET-MAD, 2 runs (12 atoms): 330 to 446 s each on 8 vCPUs (Intel Xeon)."]}